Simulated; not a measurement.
{"formula": "KH4F5", "space_group": "I4_1/a", "property": "orbital make-up of the electronic states", "method": {"name": "r²SCAN, with Löwdin's projections of the states", "program": "our DFT code", "known_error": "In our tests on 61 crystals, our DFT code and VASP agreed within 0.05 eV on a centre and 1 point on a share nine times in ten, but another choice of orbitals often changes a share by 10 to 60% of itself, and typically moves a centre by 0.1 eV, or by 0.3 for an early metal's d and 0.7 for a metal's p."}, "notes": ["Our DFT code projects the states on free atoms' orbitals, made orthogonal by Löwdin's method, and our own script averages over energy, so counts and shares are approximate.", "A shell's centre is the mean energy of the middle 80% of its filled states, over all its element's atoms, and its marks are the means around their 10% and 90% points. Its count includes its share of the bonds, so a formally empty shell has one too.", "What a shell has below the lowest energy that is counted, as in the 2s bands of N, O and F, is left out, so its count can be short.", "Energies are from the valence-band top, and states are counted down to −12 eV, or −17 for K 3p. A shell may have gaps between its marks, so its centre is a mean and needn't be a level. Weight in a distant band can pull a mark far out, and the centre too.", "The shares of the highest filled and the lowest empty state are means over any states that are degenerate with them. Those within 0.3 eV can differ, since a flatter band nearby can outweigh that state.", "The remaining notes are on the crystal's structure and ground state.", "The gap of a halide in r²SCAN is typically 25 to 35% too narrow, by our tests."], "caution": "Some of these results are doubtful; see the notes after them.", "structure": {"origin_choice": 2, "cell": {"a": 6.216, "c": 12.79}, "sites": [["K", "4a", 0, 0.25, 0.125], ["H", "16f", 0.1218, 0.096, 0.6885], ["F", "4b", 0, 0.25, 0.625], ["F", "16f", 0.2045, 0.4927, 0.2714]], "relaxed_in": "r²SCAN", "starting_structure": "a calculated one from the Materials Project"}, "values": {"filled_shells": {"K 3p": {"electrons_per_atom": 6.0, "centre_eV": -7.98, "lower_mark_eV": -8.0, "upper_mark_eV": -7.9}, "H 1s": {"electrons_per_atom": 0.3, "centre_eV": -4.37, "lower_mark_eV": -4.6, "upper_mark_eV": -3.6}, "F 2p": {"electrons_per_atom": 5.6, "centre_eV": -1.04, "lower_mark_eV": -4.4, "upper_mark_eV": -0.1}}, "shares_within_0.3_eV_of_the_valence_band_top_percent": {"F 2p": 99, "the rest": 1}, "shares_within_0.3_eV_of_the_conduction_band_bottom_percent": {"H 1s": 20, "F 2p": 2, "the rest": 78}, "shares_of_the_highest_filled_state_percent": {"F 2p": 100}, "shares_of_the_lowest_empty_state_percent": {"H 1s": 18, "F 2p": 1, "the rest": 80}}, "ground_state": {"method": "r²SCAN", "program": "our DFT code", "energy_above_hull_meV_per_atom": 0, "magnetic_order": "none"}, "notes_on_the_results": {"notes": ["The highest energy at which K 3p holds most of the states is −7.93 eV, and the next band begins 3.20 eV above that.", "The rest of the states lies in shells that aren't named, such as most elements' outer s, or in no orbital, as between the atoms. At the conduction-band bottom it is so large that the named shells are a poor description. Most metals' empty p shells aren't projected on, so their neighbours' counts and shares take in part of that weight.", "The remaining notes are on the crystal's structure and ground state.", "The crystal's relaxation moved far from the starting structure."]}, "run_times": {"this_property": ["Our DFT code, r²SCAN single point with density of states (20 atoms, 5×5×5 k-mesh, 10×10×10 k-mesh for the density of states): 17 s on 16 vCPUs (AMD EPYC)."]}}